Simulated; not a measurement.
{"material": "amorphous La₅₈Ge₂₄Hf₁₈ oxide", "family": "optical oxide films and glasses", "design": {"base": "La", "second": "Hf", "second_percent": 18, "third": "Ge", "third_percent": 24, "fourth": null, "fourth_percent": 0}, "nominal_atomic_percent": {"Ge": 8.86, "Hf": 6.64, "La": 21.4, "O": 63.1}, "method": "One cell of this glass, which learned potentials quenched from the melt and DFT then relaxed. One cell's values scatter about the glass's. Springs kept the hot anions from pairing. So fast a quench leaves more disorder than a real glass has, and the composition may really crystallise or unmix. VASP then calculated the cells in r²SCAN+rVV10 at one k-point, without spin. A cell counts as relaxed if no force is over 0.15 eV/Å. A learned potential proposes how the ions follow a strain or a field, and directions in which it slides are pinned. That can leave one cell's modulus a fifth too high. The moduli are Voigt's averages, an upper bound. Neighbours are counted within 1.32 times the cation's usual distance to its three nearest anions, and their means are over the cations. The mean bond length averages each kind of bond's median. The formation energy is from the elements' crystals and molecules, whose runs had their own cutoff and k-meshes, with no correction. The electrons' responses are plain r²SCAN's. The spectrum is of independent electrons on a finer mesh, with the empty bands raised by HSE06's shift. Tauc's line is fitted where α is 30,000 to 200,000 per cm, and no gap is given where it ends well below the cells' lowest transitions. The index is at 633 nm, from ε∞ in a finite field, with that spectrum's dispersion.", "check_against_measurements": {"summary": "Against measurements on dense films and bulk glasses of oxides and oxynitrides, this method's mean error, and its root-mean-square error in a change, were: density 1% low and 5% (45 cases); Young's modulus 18% low and 21% (29 cases); index 1% high and 3% (34 cases); dielectric constant κ 3% low and 37% (76 cases); Tauc gap 13% low and 23% (31 cases, and 1 with no value). Over amorphous materials of all sorts, they were 1% high and 2% for 50 bond lengths, and 1% high and 13% for 53 coordination numbers. No formation energy or thermal conductivity was compared.", "properties": {"density": {"bar": "met", "least_change_taken_as_resolved": "12%"}, "Young's modulus": {"bar": "missed, with an error in a change of 21% (23% among films), against a bar of 11% and 64% for predicting no change", "least_change_taken_as_resolved": "26%"}, "refractive index": {"bar": "missed, with an error in a change of 4.1% among films, against a bar of 3.5% and 19% for predicting no change", "least_change_taken_as_resolved": "7%"}, "dielectric constant κ": {"bar": "missed, with an error in a change of 37% (45% among films), against a bar of 15% and 90% for predicting no change", "least_change_taken_as_resolved": "57%"}, "Tauc gap": {"bar": "missed, with an error in a change of 23%, against a bar of 9% and 39% for predicting no change", "least_change_taken_as_resolved": "26%"}, "mean bond length": {"bar": "missed, with an error in a change of 2.7% among films, against a bar of 2% and 22% for predicting no change", "least_change_taken_as_resolved": "4%"}, "mean coordination number": {"bar": "missed, with an error in a change of 13% (15% among films), against a bar of 10% and 69% for predicting no change", "least_change_taken_as_resolved": "17%"}}}, "known_limit": "In the comparison with measurements, five of nine films with much La or Zr had a calculated κ of 1.6 to 1.8 times the measured one, though two of LaLuO₃ had a third too little. So a rise in κ that comes from adding either may not be real.", "atoms_in_the_cell": {"Ge": 9, "Hf": 7, "La": 22, "O": 65}, "density_g_per_cm3": 6.498, "youngs_modulus_gpa": 94.349, "mean_coordination": 6.237, "mean_bond_length_angstrom": 2.324, "formation_energy_ev_per_atom": -3.304, "bulk_modulus_gpa": 84.816, "shear_modulus_gpa": 35.885, "failures": [], "structure_from_the_learned_potential": {"cubic_cell_side_angstrom": 11.56, "positions_angstrom": {"Ge": [[1.734, 5.126, 0.467], [3.07, 0.805, 6.008], [6.676, 5.662, 10.326], [1.147, 8.125, 6.158], [1.671, 10.044, 0.203], [4.952, 2.213, 4.063], [3.853, 6.883, 3.162], [9.354, 5.452, 2.311], [5.098, 6.534, 7.696]], "Hf": [[7.975, 10.041, 10.906], [0.423, 2.313, 7.615], [10.454, 0.034, 9.484], [7.409, 10.993, 4.16], [6.746, 5.389, 4.781], [9.356, 7.907, 4.926], [9.627, 4.326, 6.691]], "La": [[4.387, 7.971, 11.155], [4.508, 3.775, 1.002], [9.986, 4.408, 10.264], [9.342, 7.835, 8.422], [10.068, 11.05, 1.951], [5.792, 10.644, 8.412], [1.244, 2.009, 11.462], [0.223, 2.342, 3.789], [0.711, 6.116, 3.638], [10.557, 11.024, 5.989], [4.256, 2.907, 8.821], [7.692, 1.77, 6.634], [7.176, 7.967, 2.053], [4.746, 9.179, 5.188], [5.417, 11.488, 1.261], [8.052, 2.586, 2.37], [3.239, 4.635, 5.511], [1.329, 5.808, 8.61], [7.483, 2.02, 10.365], [2.084, 10.062, 8.595], [1.843, 10.206, 3.446], [10.9, 7.813, 0.11]], "O": [[1.0, 11.223, 10.616], [4.067, 9.81, 9.662], [5.568, 6.728, 9.383], [1.973, 3.658, 1.414], [3.585, 2.372, 10.903], [6.473, 1.417, 4.272], [3.581, 11.364, 4.672], [0.862, 4.416, 10.652], [10.12, 9.598, 9.871], [8.223, 5.943, 9.61], [9.347, 9.125, 6.499], [7.795, 0.195, 2.226], [7.468, 9.168, 9.23], [1.242, 4.141, 4.678], [3.719, 5.438, 7.827], [5.971, 4.041, 10.224], [6.316, 9.34, 0.414], [1.843, 8.575, 10.823], [8.069, 3.967, 5.37], [8.909, 0.631, 4.913], [10.324, 4.15, 2.969], [4.103, 2.277, 5.668], [5.383, 3.953, 4.048], [0.314, 0.131, 7.916], [9.689, 6.33, 6.294], [9.199, 0.207, 11.096], [6.264, 2.204, 0.977], [8.635, 3.484, 8.148], [8.967, 9.055, 0.837], [4.789, 8.18, 7.252], [11.258, 4.332, 7.948], [4.734, 7.669, 1.936], [10.955, 6.581, 9.729], [11.405, 1.405, 1.655], [3.254, 5.682, 11.354], [6.535, 11.512, 10.639], [3.514, 0.271, 7.605], [0.598, 8.174, 7.823], [2.605, 8.009, 3.695], [3.063, 5.367, 3.002], [1.727, 6.479, 6.02], [2.203, 9.525, 6.053], [9.094, 0.393, 8.098], [6.104, 1.565, 8.315], [4.046, 1.865, 2.644], [0.838, 6.357, 1.306], [9.958, 6.906, 3.151], [4.865, 6.624, 4.604], [6.197, 5.562, 6.738], [3.024, 10.583, 1.17], [8.851, 9.585, 3.789], [5.94, 9.914, 3.238], [11.219, 2.032, 9.562], [11.538, 11.348, 3.905], [7.485, 7.254, 4.569], [8.822, 3.151, 0.325], [6.298, 6.305, 0.328], [7.665, 5.159, 2.795], [0.446, 9.66, 1.435], [1.424, 1.374, 5.855], [6.43, 10.657, 5.95], [10.583, 2.584, 6.117], [11.522, 8.357, 4.855], [2.142, 3.25, 7.832], [9.506, 5.93, 0.659]]}}, "structure_relaxed_by_dft": {"cubic_cell_side_angstrom": 11.53, "positions_angstrom": {"Ge": [[1.715, 5.124, 0.487], [3.075, 0.787, 5.991], [6.648, 5.664, 10.322], [1.169, 8.099, 6.125], [1.67, 10.006, 0.193], [4.918, 2.21, 4.041], [3.834, 6.842, 3.182], [9.336, 5.429, 2.296], [5.112, 6.544, 7.686]], "Hf": [[7.958, 10.013, 10.886], [0.427, 2.312, 7.588], [10.421, 0.027, 9.449], [7.392, 10.974, 4.12], [6.727, 5.385, 4.771], [9.334, 7.898, 4.904], [9.597, 4.296, 6.649]], "La": [[4.362, 7.965, 11.172], [4.481, 3.791, 1.034], [9.951, 4.406, 10.218], [9.304, 7.821, 8.39], [10.042, 11.021, 1.946], [5.779, 10.61, 8.398], [1.226, 2.018, 11.415], [0.242, 2.334, 3.75], [0.693, 6.086, 3.648], [10.509, 11.042, 5.944], [4.258, 2.914, 8.824], [7.649, 1.758, 6.603], [7.174, 7.916, 2.044], [4.767, 9.155, 5.162], [5.392, 11.468, 1.26], [8.037, 2.577, 2.422], [3.238, 4.61, 5.523], [1.329, 5.794, 8.582], [7.467, 2.02, 10.38], [2.079, 10.028, 8.565], [1.856, 10.17, 3.436], [10.871, 7.794, 0.102]], "O": [[1.0, 11.196, 10.582], [4.055, 9.774, 9.654], [5.536, 6.735, 9.39], [1.914, 3.647, 1.434], [3.56, 2.365, 10.895], [6.438, 1.403, 4.214], [3.592, 11.332, 4.639], [0.838, 4.424, 10.631], [10.093, 9.564, 9.851], [8.187, 5.942, 9.583], [9.354, 9.111, 6.482], [7.76, 0.179, 2.177], [7.452, 9.132, 9.214], [1.239, 4.123, 4.681], [3.717, 5.46, 7.802], [5.954, 4.036, 10.21], [6.294, 9.307, 0.412], [1.83, 8.529, 10.781], [8.023, 3.923, 5.348], [8.892, 0.7, 4.794], [10.299, 4.138, 2.996], [4.116, 2.261, 5.674], [5.368, 3.95, 4.016], [0.307, 0.119, 7.884], [9.636, 6.3, 6.24], [9.182, 0.211, 11.067], [6.241, 2.22, 1.018], [8.615, 3.475, 8.13], [8.958, 9.028, 0.844], [4.846, 8.204, 7.236], [11.238, 4.318, 7.894], [4.734, 7.646, 1.975], [10.912, 6.574, 9.684], [11.388, 1.393, 1.643], [3.236, 5.676, 11.329], [6.52, 11.477, 10.607], [3.516, 0.229, 7.581], [0.633, 8.149, 7.801], [2.582, 7.971, 3.702], [3.053, 5.323, 2.991], [1.724, 6.441, 5.988], [2.225, 9.503, 6.019], [9.046, 0.378, 8.072], [6.085, 1.563, 8.295], [3.975, 1.865, 2.642], [0.828, 6.366, 1.32], [9.919, 6.9, 3.129], [4.843, 6.579, 4.635], [6.225, 5.563, 6.746], [3.042, 10.518, 1.156], [8.849, 9.581, 3.78], [5.916, 9.902, 3.222], [11.17, 2.029, 9.528], [0.008, 11.319, 3.882], [7.443, 7.267, 4.545], [8.825, 3.148, 0.355], [6.271, 6.266, 0.373], [7.644, 5.156, 2.799], [0.443, 9.634, 1.427], [1.433, 1.375, 5.838], [6.451, 10.661, 5.928], [10.538, 2.53, 6.104], [11.497, 8.325, 4.831], [2.156, 3.236, 7.83], [9.477, 5.916, 0.645]]}}, "run_times": ["melt and quench on the learned potential PET-MAD-S 1.6 (with VASP's single points, to correct its pressure), 6 runs (100 to 103 atoms): 6,659 to 15,418 s each on 4 vCPUs (AMD EPYC).", "r²SCAN+rVV10 relaxation in VASP, 6 runs (100 to 103 atoms): 1,189 to 11,171 s each on 16 vCPUs (AMD EPYC, Intel Xeon).", "r²SCAN response to a field in VASP, 4 runs (100 to 103 atoms): 2,263 to 6,027 s each on 16 vCPUs (AMD EPYC, Intel Xeon).", "r²SCAN+rVV10 force constants in VASP, 4 runs (100 to 103 atoms): 2,399 to 4,373 s each on 16 vCPUs (AMD EPYC, Intel Xeon).", "r²SCAN+rVV10 elastic constants in VASP, 6 runs (100 to 103 atoms): 5,272 to 9,295 s each on 16 vCPUs (AMD EPYC, Intel Xeon).", "HSE06 levels in VASP, 4 runs (100 to 103 atoms): 395 to 722 s each on 16 vCPUs (AMD EPYC, Intel Xeon).", "r²SCAN optical spectrum in VASP, 4 runs (100 to 103 atoms): 869 to 2,127 s each on 16 vCPUs (AMD EPYC, Intel Xeon)."]}